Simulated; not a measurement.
{"formula": "RbK3Au2As2", "space_group": "Pm", "property": "lattice thermal conductivity", "of": {"temperature_K": 600}, "method": {"name": "the phonons' Boltzmann equation with three-phonon, four-phonon and isotope scattering, and wave-like tunnelling between branches, on forces from r²SCAN+rVV10", "program": "The DFT code, phono3py 4.13 and FourPhonon 1.3, with our own scripts for the force constants", "known_error": "In our tests near 300 K, some in PBEsol, crystals that were too anharmonic for this method or had imaginary modes came out at 0.3 to 4 times the measured value."}, "notes": ["Rb and K are ordered here on sites with like surroundings, over which a real sample may mix them at random. The conductivity is the ordered model's. Scattering by disorder is left out, so the disordered alloy's may be several times lower, above all where it mixes unlike masses.", "An element's sites are numbered in the order in which the structure lists them.", "Wavevectors q are in the reciprocal axes of the conventional cell.", "The values leave out spin–orbit coupling.", "The remaining notes are on the crystal's structure and ground state.", "The gap in r²SCAN+rVV10 is typically 20 to 30% too narrow, by our tests."], "caution": "Some of these results are doubtful; see the notes after them.", "structure": {"cell": {"a": 6.196, "b": 6.202, "c": 6.364, "beta": 105.41}, "sites": [["Rb", "1a", 0, 0, 0], ["K", "1a", 0.347, 0, 0.662], ["K", "1b", 0.0559, 0.5, 0.3457], ["K", "1b", 0.7079, 0.5, 0.6842], ["Au", "2c", 0.5312, 0.2513, 0.1737], ["As", "1a", 0.7772, 0, 0.4399], ["As", "1b", 0.2767, 0.5, 0.9102]], "relaxed_in": "r²SCAN+rVV10", "starting_structure": "a calculated one from the Open Quantum Materials Database"}, "values": {"conductivity_W_per_m_K": null}, "ground_state": {"method": "r²SCAN+rVV10", "program": "dft", "energy_above_hull_meV_per_atom": 4, "magnetic_order": "none"}, "notes_on_the_results": {"notes": ["The conductivity isn't settled, since in displacements as large as thermal motion's at 600 K the cubic forces are 39.5% of the harmonic ones, and we trust force constants of the lattice at rest only up to 30%. The fitted force constants give no imaginary phonon.", "Its phonons' widths are on average 9.6% of their frequencies, where we trust this perturbation theory only up to 8%. Without four-phonon scattering, whose calculated rates are unsure once they are so high, the mean width would be 6.2%. The solution itself came to 0.49 W/(m K), as a mean over directions. That and the figures below may be far off, and count as no values. In our tests, crystals that were too anharmonic mostly came out at 0.4 to 0.9 times their measured conductivities, but CuI at 4 times. The force constants were fitted to the forces in 178 randomly displaced supercells, with Born charges found by perturbation theory with r²SCAN.", "By direction, the solution came to 0.53 W/(m K) along a, 0.43 along b and 0.55 along c, and its principal values are 0.43, 0.47 and 0.58. The lowest lies along b.", "The heat capacity is 1.40 MJ/(m³ K). In displacements as large as classical thermal motion's, the cubic forces are 40% of the harmonic ones. The strongest bonds set that figure, which says little of a loosely held atom. Over all the modes, most of which carry little heat, the phonons' widths are on average 9.6% of their frequencies, and would be 6.2% without four-phonon scattering. Four-phonon collisions make 22% of the scattering of those that carry the heat.", "Half of the heat is carried by phonons below 25 cm⁻¹, and nine tenths below 95, in a spectrum that reaches 227. Half is carried by free paths of over 7.3 nm, in modes that hold 0.98% of the heat capacity. Half is carried by phonons that are faster than 1.6 km/s, and half by those that live longer than 4.3 ps. These medians follow whichever modes still carry the heat, so more scattering can raise them.", "By frequency, in steps of 20 cm⁻¹ from zero, the shares of the heat are 37, 40, 7, 4, 4 and 4%, with 4% above 120. By branch, counted from the lowest at each wavevector, the first 6 carry 25, 31, 22, 2, 1 and 1%, and the other 18 together 17%.", "These are the 8 modes with the largest shares of the heat on this mesh of 1,331 wavevectors, each with its number of equivalent wavevectors, its frequency, speed and lifetime, and their joint share: branch 3 at q = (0, 0, 1/11), ×2, 14 cm⁻¹, 2.8 km/s, 20 ps, 2.0%; branch 2 at q = (1/11, 1/11, 0), ×4, 12 cm⁻¹, 2.2 km/s, 18 ps, 2.0%; branch 1 at q = (0, 0, 1/11), ×2, 9 cm⁻¹, 1.8 km/s, 41 ps, 1.8%; branch 3 at q = (1/11, 0, 0), ×2, 14 cm⁻¹, 2.7 km/s, 17 ps, 1.8%; branch 2 at q = (0, 0, 1/11), ×2, 9 cm⁻¹, 2.0 km/s, 32 ps, 1.7%; branch 3 at q = (0, 1/11, 1/11), ×4, 20 cm⁻¹, 2.9 km/s, 8.6 ps, 1.6%; branch 2 at q = (0, 1/11, 1/11), ×4, 11 cm⁻¹, 2.1 km/s, 16 ps, 1.6%; branch 3 at q = (1/11, 1/11, 0), ×4, 20 cm⁻¹, 2.9 km/s, 7.9 ps, 1.5%. The modes nearest Γ also stand for the longer waves that the mesh misses, so their shares, and those of the lowest frequencies, depend on the mesh. The four-phonon rates are sampled at random, so the lifetime and share of a mode that is scattered mostly that way can be far off.", "It would be 24% higher without four-phonon scattering, the same with one isotope of each element, and the same by relaxation times, which treat every collision as resisting the flow. Tunnelling between modes gives 28% of it, or 0.14 W/(m K), which is left out of the shares of the heat above. Our own correction for the longest sound waves, which phono3py's mesh samples poorly, gives 8% of the conductivity. In grains of 100 nm, whose walls scatter every phonon, it is 0.45 W/(m K), or 92% as much. That includes 0.14 W/(m K) of tunnelling, which was calculated again with the walls' scattering added to the modes' widths. Of the heat in those grains, tunnelling aside, half is carried below 28 cm⁻¹ and nine tenths below 99, and the lowest three branches carry 75%. With tunnelling, the conductivity within such a grain is 0.48 W/(m K) along a, 0.40 along b and 0.49 along c. Tunnelling isn't calculated again for the mean values without four-phonon scattering and with one isotope of each element, but is held at 0.14 W/(m K).", "By the fitted force constants, the lowest optical mode at Γ is 45 cm⁻¹, with 98% of its kinetic energy on Au; and the lowest mode of the waves that double the cell, at q = (1/2, 0, 1/2), is 29 cm⁻¹, moving the atoms mostly along b, with 66% of its kinetic energy on Au and 25% on As (13% on As1 and 12% on As2). Under 40 cm⁻¹ the fit can be off by tens of cm⁻¹, and can hide a weak instability. A mode can be low because its atoms are heavy, so these shares needn't show which atom is held most loosely.", "At 600 K its phonons are strongly damped. Heat then also shifts their frequencies, which is left out, and can change the value by a third or more.", "A separate calculation of its harmonic spectrum, by frozen waves, found no imaginary mode at its own wavevectors."]}, "run_times": {"this_property": ["Drawing of randomly displaced supercells: 2 s on 4 vCPUs (AMD EPYC).", "r²SCAN+rVV10 single point, 166 runs: from 5 s (32 atoms, 6 k-points) to 34 s (40 atoms, 2×2×2 k-mesh) on 16 vCPUs, summing to 34 min.", "r²SCAN+rVV10 single point, 16 runs (24 atoms): from 24 s (2×2×2 k-mesh) to 35 s (9 k-points) on 4 vCPUs (Intel Xeon), summing to 7.8 min.", "r²SCAN DFPT permittivity and Born charges with their ground state (8 atoms, 96 k-points, further k-points of its own for the field's response): 39 s on 16 vCPUs (Intel Xeon).", "phono3py and FourPhonon, phonon Boltzmann transport with three-phonon scattering and randomly sampled four-phonon processes, after a fit of force constants to given forces (8 atoms, 1,331 three-phonon q-points): 6.4 min on 16 vCPUs (AMD EPYC).", "Together these used 12 vCPU-hours."]}}